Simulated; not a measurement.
{"formula": "Na5H7Se4O18", "space_group": "P-1", "property": "infrared spectrum", "method": {"name": "r²SCAN, from the harmonic vibrations at Γ and the Born charges", "program": "dft", "known_error": "In our tests of r²SCAN on 200 measured infrared and Raman lines of 41 crystals, half of the frequencies were within 1.6% and nine in ten within 7%, soft ones worst, but no intensity was compared with a measurement."}, "notes": ["By symmetry, the optical modes are 48Ag, seen in Raman spectra alone; and 51Au, seen in infrared spectra alone.", "Only a few kinds of bond are examined in naming a mode's motion, so it may also stretch others.", "The lines are at their harmonic, transverse frequencies, and a negative one is imaginary. Stability away from Γ wasn't calculated. Intensities are areas, averaged over directions and for a mole of the formula as it's written. A relative one has the largest as 100, and is null where symmetry forbids the line. Only the main shares of the kinetic energy are given.", "The remaining notes are on the crystal's structure and ground state.", "The gap in r²SCAN is typically 20 to 30% too narrow, by our tests."], "caution": "Some of these results are doubtful; see the notes after them.", "structure": {"cell": {"a": 5.935, "b": 7.256, "c": 9.869, "alpha": 102.67, "beta": 98.87, "gamma": 100.46}, "sites": [["Na", "1a", 0, 0, 0], ["Na", "2i", 0.1325, 0.169, 0.397], ["Na", "2i", 0.3433, 0.2588, 0.8053], ["H", "1f", 0.5, 0, 0.5], ["H", "2i", -0.0482, 0.3278, 0.9175], ["H", "2i", 0.1478, 0.395, 0.0542], ["H", "2i", 0.2803, 0.5546, 0.6201], ["Se", "2i", 0.2493, 0.6885, 0.3724], ["Se", "2i", 0.413, 0.7976, 0.825], ["O", "2i", 0.0528, 0.8178, 0.3962], ["O", "2i", 0.0951, 0.3, 0.9631], ["O", "2i", 0.2194, 0.915, 0.7725], ["O", "2i", 0.2264, 0.5124, 0.4514], ["O", "2i", 0.2575, 0.6094, 0.2055], ["O", "2i", 0.3074, 0.5585, 0.7242], ["O", "2i", 0.3307, 0.1253, 0.2073], ["O", "2i", 0.4147, 0.7753, 0.9842], ["O", "2i", 0.4842, 0.1616, 0.5552]], "relaxed_in": "r²SCAN", "starting_structure": "a measured one from the Crystallography Open Database"}, "values": {"infrared_active_lines": 51, "strongest_line_cm-1": null, "as_calculated_for_the_unstable_structure": {"strongest_line_cm-1": null, "its_intensity_km_per_mol": null, "total_intensity_km_per_mol": 29581, "highest_polar_longitudinal_frequency_cm-1": 3651, "lines": [{"frequency_cm-1": -456, "symmetry": "Au", "relative_intensity": 100, "raman_active": false, "kinetic_energy": "H 53%, O 25%, Se 18%"}, {"frequency_cm-1": 26, "symmetry": "Au", "relative_intensity": 0, "raman_active": false, "kinetic_energy": "Na 51%, O 39%"}, {"frequency_cm-1": 56, "symmetry": "Au", "relative_intensity": 0, "raman_active": false, "kinetic_energy": "O 51%, Na 32%, Se 17%"}, {"frequency_cm-1": 57, "symmetry": "Ag", "relative_intensity": null, "raman_active": true, "kinetic_energy": "O 51%, Se 45%"}, {"frequency_cm-1": 63, "symmetry": "Ag", "relative_intensity": null, "raman_active": true, "kinetic_energy": "O 52%, Se 25%, Na 20%"}, {"frequency_cm-1": 64, "symmetry": "Au", "relative_intensity": 0, "raman_active": false, "kinetic_energy": "O 41%, Na 36%, Se 22%"}, {"frequency_cm-1": 77, "symmetry": "Ag", "relative_intensity": null, "raman_active": true, "kinetic_energy": "Se 47%, O 40%"}, {"frequency_cm-1": 79, "symmetry": "Au", "relative_intensity": 0, "raman_active": false, "kinetic_energy": "O 49%, Se 39%"}, {"frequency_cm-1": 85, "symmetry": "Ag", "relative_intensity": null, "raman_active": true, "kinetic_energy": "O 44%, Se 43%"}, {"frequency_cm-1": 88, "symmetry": "Au", "relative_intensity": 0, "raman_active": false, "kinetic_energy": "O 54%, Na 26%, Se 19%"}, {"frequency_cm-1": 98, "symmetry": "Ag", "relative_intensity": null, "raman_active": true, "kinetic_energy": "O 72%, Se 19%"}, {"frequency_cm-1": 105, "symmetry": "Au", "relative_intensity": 2, "raman_active": false, "kinetic_energy": "O 51%, Na 32%, Se 15%"}, {"frequency_cm-1": 105, "symmetry": "Ag", "relative_intensity": null, "raman_active": true, "kinetic_energy": "O 43%, Na 29%, Se 27%"}, {"frequency_cm-1": 113, "symmetry": "Au", "relative_intensity": 0, "raman_active": false, "kinetic_energy": "O 48%, Na 37%"}, {"frequency_cm-1": 114, "symmetry": "Ag", "relative_intensity": null, "raman_active": true, "kinetic_energy": "O 57%, Se 24%, Na 17%"}, {"frequency_cm-1": 116, "symmetry": "Au", "relative_intensity": 0, "raman_active": false, "kinetic_energy": "O 46%, Na 41%"}, {"frequency_cm-1": 119, "symmetry": "Ag", "relative_intensity": null, "raman_active": true, "kinetic_energy": "Na 52%, O 33%"}, {"frequency_cm-1": 123, "symmetry": "Au", "relative_intensity": 0, "raman_active": false, "kinetic_energy": "O 74%, Na 21%"}, {"frequency_cm-1": 126, "symmetry": "Au", "relative_intensity": 0, "raman_active": false, "kinetic_energy": "O 75%, Na 18%"}, {"frequency_cm-1": 128, "symmetry": "Ag", "relative_intensity": null, "raman_active": true, "kinetic_energy": "O 61%, Se 30%"}, {"frequency_cm-1": 136, "symmetry": "Ag", "relative_intensity": null, "raman_active": true, "kinetic_energy": "O 56%, Se 24%, Na 19%"}, {"frequency_cm-1": 146, "symmetry": "Au", "relative_intensity": 0, "raman_active": false, "kinetic_energy": "O 63%, Na 34%"}, {"frequency_cm-1": 150, "symmetry": "Ag", "relative_intensity": null, "raman_active": true, "kinetic_energy": "O 56%, Na 35%"}, {"frequency_cm-1": 156, "symmetry": "Au", "relative_intensity": 3, "raman_active": false, "kinetic_energy": "Na 60%, O 30%"}, {"frequency_cm-1": 162, "symmetry": "Ag", "relative_intensity": null, "raman_active": true, "kinetic_energy": "O 50%, Na 46%"}, {"frequency_cm-1": 164, "symmetry": "Ag", "relative_intensity": null, "raman_active": true, "kinetic_energy": "O 64%, Na 30%"}, {"frequency_cm-1": 168, "symmetry": "Au", "relative_intensity": 2, "raman_active": false, "kinetic_energy": "Na 60%, O 29%"}, {"frequency_cm-1": 171, "symmetry": "Au", "relative_intensity": 0, "raman_active": false, "kinetic_energy": "Na 54%, O 38%"}, {"frequency_cm-1": 177, "symmetry": "Au", "relative_intensity": 0, "raman_active": false, "kinetic_energy": "Na 57%, O 39%"}, {"frequency_cm-1": 181, "symmetry": "Ag", "relative_intensity": null, "raman_active": true, "kinetic_energy": "Na 61%, O 32%"}, {"frequency_cm-1": 189, "symmetry": "Ag", "relative_intensity": null, "raman_active": true, "kinetic_energy": "Na 68%, O 27%"}, {"frequency_cm-1": 199, "symmetry": "Ag", "relative_intensity": null, "raman_active": true, "kinetic_energy": "Na 66%, O 29%"}, {"frequency_cm-1": 200, "symmetry": "Au", "relative_intensity": 3, "raman_active": false, "kinetic_energy": "Na 58%, O 35%"}, {"frequency_cm-1": 205, "symmetry": "Au", "relative_intensity": 0, "raman_active": false, "kinetic_energy": "Na 54%, O 41%"}, {"frequency_cm-1": 211, "symmetry": "Ag", "relative_intensity": null, "raman_active": true, "kinetic_energy": "O 56%, Na 38%"}, {"frequency_cm-1": 218, "symmetry": "Ag", "relative_intensity": null, "raman_active": true, "kinetic_energy": "O 76%"}, {"frequency_cm-1": 224, "symmetry": "Au", "relative_intensity": 0, "raman_active": false, "kinetic_energy": "O 62%, Na 27%"}, {"frequency_cm-1": 237, "symmetry": "Au", "relative_intensity": 5, "raman_active": false, "kinetic_energy": "O 60%, Na 29%"}, {"frequency_cm-1": 253, "symmetry": "Ag", "relative_intensity": null, "raman_active": true, "kinetic_energy": "O 76%"}, {"frequency_cm-1": 267, "symmetry": "Ag", "relative_intensity": null, "raman_active": true, "kinetic_energy": "O 66%, Na 26%"}, {"frequency_cm-1": 280, "symmetry": "Au", "relative_intensity": 2, "raman_active": false, "kinetic_energy": "O 51%, Na 44%"}, {"frequency_cm-1": 290, "symmetry": "Ag", "relative_intensity": null, "raman_active": true, "kinetic_energy": "O 78%"}, {"frequency_cm-1": 307, "symmetry": "Ag", "relative_intensity": null, "raman_active": true, "kinetic_energy": "O 96%"}, {"frequency_cm-1": 308, "symmetry": "Au", "relative_intensity": 2, "raman_active": false, "kinetic_energy": "O 95%"}, {"frequency_cm-1": 321, "symmetry": "Au", "relative_intensity": 0, "raman_active": false, "kinetic_energy": "O 95%"}, {"frequency_cm-1": 329, "symmetry": "Ag", "relative_intensity": null, "raman_active": true, "kinetic_energy": "O 95%"}, {"frequency_cm-1": 337, "symmetry": "Au", "relative_intensity": 0, "raman_active": false, "kinetic_energy": "O 79%, Na 17%"}, {"frequency_cm-1": 342, "symmetry": "Au", "relative_intensity": 6, "raman_active": false, "kinetic_energy": "O 87%"}, {"frequency_cm-1": 347, "symmetry": "Ag", "relative_intensity": null, "raman_active": true, "kinetic_energy": "O 94%"}, {"frequency_cm-1": 354, "symmetry": "Au", "relative_intensity": 1, "raman_active": false, "kinetic_energy": "O 60%, Na 33%"}, {"frequency_cm-1": 376, "symmetry": "Au", "relative_intensity": 4, "raman_active": false, "kinetic_energy": "O 79%, Se 18%"}, {"frequency_cm-1": 377, "symmetry": "Ag", "relative_intensity": null, "raman_active": true, "kinetic_energy": "O 78%, Se 20%"}, {"frequency_cm-1": 392, "symmetry": "Ag", "relative_intensity": null, "raman_active": true, "kinetic_energy": "O 76%, Se 21%"}, {"frequency_cm-1": 394, "symmetry": "Ag", "relative_intensity": null, "raman_active": true, "kinetic_energy": "O 80%"}, {"frequency_cm-1": 395, "symmetry": "Au", "relative_intensity": 3, "raman_active": false, "kinetic_energy": "O 76%, Se 21%"}, {"frequency_cm-1": 402, "symmetry": "Au", "relative_intensity": 4, "raman_active": false, "kinetic_energy": "O 77%, Se 20%"}, {"frequency_cm-1": 404, "symmetry": "Au", "relative_intensity": 2, "raman_active": false, "kinetic_energy": "O 76%, Se 19%"}, {"frequency_cm-1": 406, "symmetry": "Ag", "relative_intensity": null, "raman_active": true, "kinetic_energy": "O 79%, Se 19%"}, {"frequency_cm-1": 423, "symmetry": "Ag", "relative_intensity": null, "raman_active": true, "kinetic_energy": "O 83%"}, {"frequency_cm-1": 425, "symmetry": "Ag", "relative_intensity": null, "raman_active": true, "kinetic_energy": "O 77%, Se 19%"}, {"frequency_cm-1": 432, "symmetry": "Au", "relative_intensity": 1, "raman_active": false, "kinetic_energy": "O 84%"}, {"frequency_cm-1": 477, "symmetry": "Au", "relative_intensity": 12, "raman_active": false, "kinetic_energy": "O 85%"}, {"frequency_cm-1": 581, "symmetry": "Ag", "relative_intensity": null, "raman_active": true, "kinetic_energy": "H 83%, O 16%"}, {"frequency_cm-1": 595, "symmetry": "Au", "relative_intensity": 2, "raman_active": false, "kinetic_energy": "H 92%"}, {"frequency_cm-1": 598, "symmetry": "Ag", "relative_intensity": null, "raman_active": true, "kinetic_energy": "O 75%, H 19%"}, {"frequency_cm-1": 605, "symmetry": "Ag", "relative_intensity": null, "raman_active": true, "kinetic_energy": "H 74%, O 24%"}, {"frequency_cm-1": 658, "symmetry": "Ag", "relative_intensity": null, "raman_active": true, "kinetic_energy": "H 91%"}, {"frequency_cm-1": 664, "symmetry": "Au", "relative_intensity": 17, "raman_active": false, "kinetic_energy": "H 88%"}, {"frequency_cm-1": 694, "symmetry": "Au", "relative_intensity": 4, "raman_active": false, "kinetic_energy": "O 78%"}, {"frequency_cm-1": 707, "symmetry": "Ag", "relative_intensity": null, "raman_active": true, "kinetic_energy": "O 76%, Se 15%"}, {"frequency_cm-1": 710, "symmetry": "Au", "relative_intensity": 2, "raman_active": false, "kinetic_energy": "H 90%"}, {"frequency_cm-1": 749, "symmetry": "Au", "relative_intensity": 4, "raman_active": false, "kinetic_energy": "H 96%"}, {"frequency_cm-1": 763, "symmetry": "Ag", "relative_intensity": null, "raman_active": true, "kinetic_energy": "H 93%"}, {"frequency_cm-1": 819, "symmetry": "Au", "relative_intensity": 2, "raman_active": false, "kinetic_energy": "O 92%"}, {"frequency_cm-1": 843, "symmetry": "Ag", "relative_intensity": null, "raman_active": true, "kinetic_energy": "O 94%"}, {"frequency_cm-1": 866, "symmetry": "Ag", "relative_intensity": null, "raman_active": true, "kinetic_energy": "O 91%"}, {"frequency_cm-1": 870, "symmetry": "Au", "relative_intensity": 2, "raman_active": false, "kinetic_energy": "O 92%"}, {"frequency_cm-1": 870, "symmetry": "Ag", "relative_intensity": null, "raman_active": true, "kinetic_energy": "O 91%"}, {"frequency_cm-1": 889, "symmetry": "Au", "relative_intensity": 15, "raman_active": false, "kinetic_energy": "O 77%, Se 22%"}, {"frequency_cm-1": 894, "symmetry": "Au", "relative_intensity": 14, "raman_active": false, "kinetic_energy": "O 77%, Se 21%"}, {"frequency_cm-1": 901, "symmetry": "Ag", "relative_intensity": null, "raman_active": true, "kinetic_energy": "O 78%, Se 21%"}, {"frequency_cm-1": 908, "symmetry": "Au", "relative_intensity": 8, "raman_active": false, "kinetic_energy": "O 79%, Se 21%"}, {"frequency_cm-1": 909, "symmetry": "Ag", "relative_intensity": null, "raman_active": true, "kinetic_energy": "O 79%, Se 20%"}, {"frequency_cm-1": 913, "symmetry": "Ag", "relative_intensity": null, "raman_active": true, "kinetic_energy": "O 77%, Se 22%"}, {"frequency_cm-1": 963, "symmetry": "Ag", "relative_intensity": null, "raman_active": true, "kinetic_energy": "O 78%, Se 21%"}, {"frequency_cm-1": 963, "symmetry": "Au", "relative_intensity": 7, "raman_active": false, "kinetic_energy": "O 77%, Se 21%"}, {"frequency_cm-1": 1003, "symmetry": "Au", "relative_intensity": 16, "raman_active": false, "kinetic_energy": "O 50%, H 34%, Se 16%"}, {"frequency_cm-1": 1090, "symmetry": "Au", "relative_intensity": 2, "raman_active": false, "kinetic_energy": "H 96%"}, {"frequency_cm-1": 1341, "symmetry": "Ag", "relative_intensity": null, "raman_active": true, "kinetic_energy": "H 95%"}, {"frequency_cm-1": 1344, "symmetry": "Au", "relative_intensity": 1, "raman_active": false, "kinetic_energy": "H 94%"}, {"frequency_cm-1": 1535, "symmetry": "Au", "relative_intensity": 0, "raman_active": false, "kinetic_energy": "H 96%"}, {"frequency_cm-1": 1618, "symmetry": "Au", "relative_intensity": 3, "raman_active": false, "kinetic_energy": "H 94%"}, {"frequency_cm-1": 1705, "symmetry": "Ag", "relative_intensity": null, "raman_active": true, "kinetic_energy": "H 94%"}, {"frequency_cm-1": 2918, "symmetry": "Ag", "relative_intensity": null, "raman_active": true, "kinetic_energy": "H 93%", "motion": "stretches O–H"}, {"frequency_cm-1": 2931, "symmetry": "Au", "relative_intensity": 93, "raman_active": false, "kinetic_energy": "H 93%", "motion": "stretches O–H"}, {"frequency_cm-1": 3519, "symmetry": "Au", "relative_intensity": 15, "raman_active": false, "kinetic_energy": "H 96%", "motion": "stretches O–H"}, {"frequency_cm-1": 3528, "symmetry": "Ag", "relative_intensity": null, "raman_active": true, "kinetic_energy": "H 94%", "motion": "stretches O–H"}, {"frequency_cm-1": 3607, "symmetry": "Ag", "relative_intensity": null, "raman_active": true, "kinetic_energy": "H 94%", "motion": "stretches O–H"}, {"frequency_cm-1": 3631, "symmetry": "Au", "relative_intensity": 35, "raman_active": false, "kinetic_energy": "H 93%", "motion": "stretches O–H"}]}}, "ground_state": {"method": "r²SCAN", "program": "dft", "energy_above_hull_meV_per_atom": 0, "magnetic_order": "none"}, "notes_on_the_results": {"notes": ["The mode at 456i cm⁻¹ would give the strongest line if its frequency were real. The second strongest line, at 2931 cm⁻¹, is 93% as strong as the strongest, so a small error could make them change places. No line or strength counts as a value, since the structure is unstable.", "The Born charges, as means over directions and each element's atoms, are 1.16 for Na, 0.71 for H, 3.13 for Se and −1.29 for O. A line's dipole needn't follow from the mean Born charges, since their principal values run from 0.02 to 2.90 for H and from −2.74 to −0.78 for O.", "An imaginary frequency means that in r²SCAN the crystal would distort along that vibration. Moving the atoms along the vibration at 456i cm⁻¹ would lower the space group to P1.", "A proton lies in a short hydrogen bond, which harmonic vibrations describe poorly."]}, "run_times": {"this_property": ["r²SCAN DFPT Γ-point phonons, permittivity and Born charges with their ground state (34 atoms, 30 k-points, further k-points of its own for the field's response): 81 s on 16 vCPUs (AMD EPYC)."]}}